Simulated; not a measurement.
{"material": "amorphous Ca₀.₆Ti₀.₄O₁.₄ on GaN", "family": "amorphous insulators on GaN and silicon carbide", "design": {"channel": "GaN", "host": "Ca", "guest": "Ti", "share": 0.4, "nitrogen": 0}, "what": "one periodic stack of amorphous Ca₀.₆Ti₀.₄O₁.₄ and GaN(0001), with two interfaces", "formula": "Ca28Ga120Ti19H18N120O75", "method": "Quenched from the melt with the learned potential PET-MAD, and partly relaxed in r²SCAN with the channel's inner planes held. The barriers use this stack's line-up, HSE06 edges for the channel, and dielectric-dependent PBE0 edges for the vibrating glass. The channel is two mirrored halves, whose backs are capped with hydrogen and face each other across a gap.", "check_against_measurements": {"summary": "Barriers for holes were compared with 18 photoemission values from three groups, mostly of simple oxides on GaN. A change of insulator within one group's values was 0.63 eV off, against 1.03 eV for predicting no change, but among the metal oxides alone it was hardly better than predicting no change. Barriers for electrons failed the same check (1.6 eV off, no better than no change), and oxynitrides, the interface's own dipole and the other properties are unchecked.", "properties": {"barrier for holes": {"bar": "missed, with an error in a change of 0.63 eV, where 0.5 was allowed and predicting no change gives 1.03", "least_change_taken_as_resolved": "0.65 eV"}}, "failed": {"barrier for electrons": "an error in a change of 1.63 eV, against a bar of 0.50 and 1.60 for predicting no change"}}, "known_limit": "Against 12 measured cases on GaN and SiC, ten of this method's conduction edges were within about 0.8 eV, as often high as low. MgO's was about 3 eV too low, and that of an oxide of Al and Ti 1.5 eV too high. So a change in the barrier for electrons between insulators was no better than predicting none.", "caveats": ["By our own rule, a cell is partly crystallised if its cations' strongest Bragg peak is over half a perfect crystal's. Glassy ones have 0.15 to 0.4 of it, and some lie between.", "The hybrid's gaps of these glasses can miss those of real films by about 2 eV either way. Silica's is 9.9 eV against a measured 8.9 (Afanas'ev and Stesmans, 2000), and MgO's barriers on GaN are 2.3 eV for holes and 0.1 for electrons, against a measured 1.2 and 2.8 (Supardan and colleagues, 2019)."], "quench_ps": 13.8, "partly_crystallised": false, "strongest_bragg_peak_of_the_cations": 0.205, "barriers_ev": {"electrons": 1.228, "holes": 1.577}, "r2scan_gap_at_one_k_point_ev": 2.365, "largest_force_left_ev_angstrom": 0.503, "structure_from_learned_potential": {"lattice_angstrom": [[9.567, 5.524, 0.0], [-9.567, 5.524, 0.0], [0.0, 0.0, 47.807]], "sites_fractional": [["Ga", 0.0021, 0.5044, 0.5834], ["Ga", 0.1693, 0.8342, 0.5845], ["Ga", 0.0019, 0.0047, 0.5845], ["Ga", 0.1635, 0.3319, 0.5858], ["Ga", 0.325, 0.6583, 0.5873], ["Ga", 0.3344, 0.1731, 0.589], ["Ga", 0.5032, 0.5053, 0.5896], ["Ga", 0.6657, 0.8377, 0.5894], ["Ga", 0.4984, 0.9983, 0.5875], ["Ga", 0.6655, 0.3356, 0.585], ["Ga", 0.832, 0.6675, 0.5871], ["Ga", 0.8356, 0.1739, 0.5875], ["N", 0.168, 0.6691, 0.5718], ["N", 0.3349, 0.0049, 0.5739], ["N", 0.1693, 0.1675, 0.5725], ["N", 0.3353, 0.4981, 0.5737], ["N", 0.496, 0.8292, 0.5743], ["N", 0.5006, 0.3388, 0.5739], ["N", 0.6677, 0.6719, 0.5747], ["N", 0.8319, 0.0046, 0.5746], ["N", 0.6656, 0.1666, 0.5738], ["N", 0.8324, 0.5038, 0.5725], ["N", 0.9992, 0.8333, 0.5732], ["N", 0.9979, 0.3352, 0.5721], ["Ga", 0.1678, 0.6672, 0.5316], ["Ga", 0.3343, 0.0018, 0.533], ["Ga", 0.168, 0.167, 0.5323], ["Ga", 0.3343, 0.4999, 0.533], ["Ga", 0.4994, 0.8323, 0.5334], ["Ga", 0.4992, 0.3342, 0.5331], ["Ga", 0.6661, 0.6671, 0.5335], ["Ga", 0.8322, 0.0003, 0.5331], ["Ga", 0.6665, 0.1662, 0.5328], ["Ga", 0.8329, 0.5009, 0.532], ["Ga", 0.9995, 0.8326, 0.5323], ["Ga", 0.9996, 0.3327, 0.5319], ["N", 0.0, 0.5, 0.5192], ["N", 0.1667, 0.8333, 0.5192], ["N", 0.0, 0.0, 0.5192], ["N", 0.1667, 0.3333, 0.5192], ["N", 0.3333, 0.6667, 0.5192], ["N", 0.3333, 0.1667, 0.5192], ["N", 0.5, 0.5, 0.5192], ["N", 0.6667, 0.8333, 0.5192], ["N", 0.5, 0.0, 0.5192], ["N", 0.6667, 0.3333, 0.5192], ["N", 0.8333, 0.6667, 0.5192], ["N", 0.8333, 0.1667, 0.5192], ["Ga", 0.0, 0.5, 0.4782], ["Ga", 0.1667, 0.8333, 0.4782], ["Ga", 0.0, 0.0, 0.4782], ["Ga", 0.1667, 0.3333, 0.4782], ["Ga", 0.3333, 0.6667, 0.4782], ["Ga", 0.3333, 0.1667, 0.4782], ["Ga", 0.5, 0.5, 0.4782], ["Ga", 0.6667, 0.8333, 0.4782], ["Ga", 0.5, 0.0, 0.4782], ["Ga", 0.6667, 0.3333, 0.4782], ["Ga", 0.8333, 0.6667, 0.4782], ["Ga", 0.8333, 0.1667, 0.4782], ["N", 0.1667, 0.6667, 0.4648], ["N", 0.3333, 1.0, 0.4648], ["N", 0.1667, 0.1667, 0.4648], ["N", 0.3333, 0.5, 0.4648], ["N", 0.5, 0.8333, 0.4648], ["N", 0.5, 0.3333, 0.4648], ["N", 0.6667, 0.6667, 0.4648], ["N", 0.8333, 1.0, 0.4648], ["N", 0.6667, 0.1667, 0.4648], ["N", 0.8333, 0.5, 0.4648], ["N", 0.0, 0.8333, 0.4648], ["N", 1.0, 0.3333, 0.4648], ["Ga", 0.1667, 0.6667, 0.4239], ["Ga", 0.3333, 1.0, 0.4239], ["Ga", 0.1667, 0.1667, 0.4239], ["Ga", 0.3333, 0.5, 0.4239], ["Ga", 0.5, 0.8333, 0.4239], ["Ga", 0.5, 0.3333, 0.4239], ["Ga", 0.6667, 0.6667, 0.4239], ["Ga", 0.8333, 1.0, 0.4239], ["Ga", 0.6667, 0.1667, 0.4239], ["Ga", 0.8333, 0.5, 0.4239], ["Ga", 0.0, 0.8333, 0.4239], ["Ga", 1.0, 0.3333, 0.4239], ["N", 0.0, 0.5, 0.4105], ["N", 0.1667, 0.8333, 0.4105], ["N", 0.0, 0.0, 0.4105], ["N", 0.1667, 0.3333, 0.4105], ["N", 0.3333, 0.6667, 0.4105], ["N", 0.3333, 0.1667, 0.4105], ["N", 0.5, 0.5, 0.4105], ["N", 0.6667, 0.8333, 0.4105], ["N", 0.5, 0.0, 0.4105], ["N", 0.6667, 0.3333, 0.4105], ["N", 0.8333, 0.6667, 0.4105], ["N", 0.8333, 0.1667, 0.4105], ["Ga", 0.0, 0.5, 0.3696], ["Ga", 0.1667, 0.8333, 0.3696], ["Ga", 0.0, 0.0, 0.3696], ["Ga", 0.1667, 0.3333, 0.3696], ["Ga", 0.3333, 0.6667, 0.3696], ["Ga", 0.3333, 0.1667, 0.3696], ["Ga", 0.5, 0.5, 0.3696], ["Ga", 0.6667, 0.8333, 0.3696], ["Ga", 0.5, 0.0, 0.3696], ["Ga", 0.6667, 0.3333, 0.3696], ["Ga", 0.8333, 0.6667, 0.3696], ["Ga", 0.8333, 0.1667, 0.3696], ["N", 0.1667, 0.6667, 0.3562], ["N", 0.3333, 1.0, 0.3562], ["N", 0.1667, 0.1667, 0.3562], ["N", 0.3333, 0.5, 0.3562], ["N", 0.5, 0.8333, 0.3562], ["N", 0.5, 0.3333, 0.3562], ["N", 0.6667, 0.6667, 0.3562], ["N", 0.8333, 1.0, 0.3562], ["N", 0.6667, 0.1667, 0.3562], ["N", 0.8333, 0.5, 0.3562], ["N", 0.0, 0.8333, 0.3562], ["N", 1.0, 0.3333, 0.3562], ["H", 0.3333, 1.0, 0.3349], ["H", 0.1667, 0.1667, 0.3349], ["H", 0.3333, 0.5, 0.3349], ["H", 0.5, 0.8333, 0.3349], ["H", 0.6667, 0.6667, 0.3349], ["H", 0.6667, 0.1667, 0.3349], ["H", 0.8333, 0.5, 0.3349], ["H", 0.0, 0.8333, 0.3349], ["H", 1.0, 0.3333, 0.3349], ["Ga", 0.9987, 0.4986, 0.0008], ["Ga", 0.1624, 0.8294, 1.0], ["Ga", 0.9962, 0.9931, 0.0005], ["Ga", 0.1662, 0.3313, 0.0078], ["Ga", 0.3316, 0.6623, 0.9974], ["Ga", 0.331, 0.1646, 0.0016], ["Ga", 0.5049, 0.4961, 0.999], ["Ga", 0.6656, 0.8318, 0.9972], ["Ga", 0.4992, 0.0005, 0.9987], ["Ga", 0.6646, 0.3286, 0.9998], ["Ga", 0.8288, 0.6615, 0.9994], ["Ga", 0.836, 0.165, 0.9977], ["N", 0.1679, 0.6648, 0.0132], ["N", 0.3297, 0.9962, 0.0135], ["N", 0.163, 0.1625, 0.0142], ["N", 0.3365, 0.498, 0.0128], ["N", 0.4968, 0.8313, 0.0118], ["N", 0.4985, 0.3296, 0.0142], ["N", 0.6654, 0.666, 0.0132], ["N", 0.8322, 0.9981, 0.0129], ["N", 0.6685, 0.1633, 0.0127], ["N", 0.8305, 0.495, 0.0138], ["N", 0.9958, 0.8271, 0.0139], ["N", 0.0, 0.3329, 0.0141], ["Ga", 0.1676, 0.6669, 0.0539], ["Ga", 0.3333, 0.9988, 0.0541], ["Ga", 0.1661, 0.1642, 0.0554], ["Ga", 0.3364, 0.5025, 0.0545], ["Ga", 0.5003, 0.8335, 0.053], ["Ga", 0.5006, 0.3336, 0.0544], ["Ga", 0.6672, 0.6676, 0.0537], ["Ga", 0.8324, 0.9995, 0.0535], ["Ga", 0.6669, 0.1661, 0.0535], ["Ga", 0.8325, 0.4995, 0.0542], ["Ga", 0.9992, 0.8318, 0.0543], ["Ga", 0.9976, 0.333, 0.0551], ["N", 0.0, 0.5, 0.0677], ["N", 0.1667, 0.8333, 0.0677], ["N", 0.0, 0.0, 0.0677], ["N", 0.1667, 0.3333, 0.0677], ["N", 0.3333, 0.6667, 0.0677], ["N", 0.3333, 0.1667, 0.0677], ["N", 0.5, 0.5, 0.0677], ["N", 0.6667, 0.8333, 0.0677], ["N", 0.5, 0.0, 0.0677], ["N", 0.6667, 0.3333, 0.0677], ["N", 0.8333, 0.6667, 0.0677], ["N", 0.8333, 0.1667, 0.0677], ["Ga", 0.0, 0.5, 0.1087], ["Ga", 0.1667, 0.8333, 0.1087], ["Ga", 0.0, 0.0, 0.1087], ["Ga", 0.1667, 0.3333, 0.1087], ["Ga", 0.3333, 0.6667, 0.1087], ["Ga", 0.3333, 0.1667, 0.1087], ["Ga", 0.5, 0.5, 0.1087], ["Ga", 0.6667, 0.8333, 0.1087], ["Ga", 0.5, 0.0, 0.1087], ["Ga", 0.6667, 0.3333, 0.1087], ["Ga", 0.8333, 0.6667, 0.1087], ["Ga", 0.8333, 0.1667, 0.1087], ["N", 0.1667, 0.6667, 0.122], ["N", 0.3333, 1.0, 0.122], ["N", 0.1667, 0.1667, 0.122], ["N", 0.3333, 0.5, 0.122], ["N", 0.5, 0.8333, 0.122], ["N", 0.5, 0.3333, 0.122], ["N", 0.6667, 0.6667, 0.122], ["N", 0.8333, 1.0, 0.122], ["N", 0.6667, 0.1667, 0.122], ["N", 0.8333, 0.5, 0.122], ["N", 0.0, 0.8333, 0.122], ["N", 1.0, 0.3333, 0.122], ["Ga", 0.1667, 0.6667, 0.163], ["Ga", 0.3333, 1.0, 0.163], ["Ga", 0.1667, 0.1667, 0.163], ["Ga", 0.3333, 0.5, 0.163], ["Ga", 0.5, 0.8333, 0.163], ["Ga", 0.5, 0.3333, 0.163], ["Ga", 0.6667, 0.6667, 0.163], ["Ga", 0.8333, 1.0, 0.163], ["Ga", 0.6667, 0.1667, 0.163], ["Ga", 0.8333, 0.5, 0.163], ["Ga", 0.0, 0.8333, 0.163], ["Ga", 1.0, 0.3333, 0.163], ["N", 0.0, 0.5, 0.1764], ["N", 0.1667, 0.8333, 0.1764], ["N", 0.0, 0.0, 0.1764], ["N", 0.1667, 0.3333, 0.1764], ["N", 0.3333, 0.6667, 0.1764], ["N", 0.3333, 0.1667, 0.1764], ["N", 0.5, 0.5, 0.1764], ["N", 0.6667, 0.8333, 0.1764], ["N", 0.5, 0.0, 0.1764], ["N", 0.6667, 0.3333, 0.1764], ["N", 0.8333, 0.6667, 0.1764], ["N", 0.8333, 0.1667, 0.1764], ["Ga", 0.0, 0.5, 0.2173], ["Ga", 0.1667, 0.8333, 0.2173], ["Ga", 0.0, 0.0, 0.2173], ["Ga", 0.1667, 0.3333, 0.2173], ["Ga", 0.3333, 0.6667, 0.2173], ["Ga", 0.3333, 0.1667, 0.2173], ["Ga", 0.5, 0.5, 0.2173], ["Ga", 0.6667, 0.8333, 0.2173], ["Ga", 0.5, 0.0, 0.2173], ["Ga", 0.6667, 0.3333, 0.2173], ["Ga", 0.8333, 0.6667, 0.2173], ["Ga", 0.8333, 0.1667, 0.2173], ["N", 0.1667, 0.6667, 0.2307], ["N", 0.3333, 1.0, 0.2307], ["N", 0.1667, 0.1667, 0.2307], ["N", 0.3333, 0.5, 0.2307], ["N", 0.5, 0.8333, 0.2307], ["N", 0.5, 0.3333, 0.2307], ["N", 0.6667, 0.6667, 0.2307], ["N", 0.8333, 1.0, 0.2307], ["N", 0.6667, 0.1667, 0.2307], ["N", 0.8333, 0.5, 0.2307], ["N", 0.0, 0.8333, 0.2307], ["N", 1.0, 0.3333, 0.2307], ["H", 0.3333, 1.0, 0.252], ["H", 0.1667, 0.1667, 0.252], ["H", 0.3333, 0.5, 0.252], ["H", 0.5, 0.8333, 0.252], ["H", 0.6667, 0.6667, 0.252], ["H", 0.6667, 0.1667, 0.252], ["H", 0.8333, 0.5, 0.252], ["H", 0.0, 0.8333, 0.252], ["H", 1.0, 0.3333, 0.252], ["O", 0.6604, 0.8488, 0.628], ["Ti", 0.8466, 0.3737, 0.6394], ["O", 0.6265, 0.5695, 0.9091], ["O", 0.6314, 0.3152, 0.7291], ["O", 0.8732, 0.1886, 0.9608], ["O", 0.3036, 0.014, 0.9191], ["Ca", 0.6743, 0.0429, 0.6544], ["O", 0.0343, 0.2167, 0.8562], ["O", 0.54, 0.2929, 0.9151], ["O", 0.1402, 0.817, 0.9612], ["Ca", 0.316, 0.0401, 0.7618], ["O", 0.4287, 0.9394, 0.7895], ["Ca", 0.6103, 0.9613, 0.758], ["O", 0.5698, 0.4922, 0.7532], ["O", 0.0558, 0.4927, 0.8479], ["Ca", 0.905, 0.9288, 0.77], ["Ca", 0.4462, 0.7789, 0.6461], ["O", 0.4931, 0.9821, 0.6257], ["Ca", 0.844, 0.0067, 0.9358], ["Ca", 0.6321, 0.0319, 0.8254], ["Ca", 0.3279, 0.8213, 0.9352], ["O", 0.7707, 0.4163, 0.7919], ["O", 0.7458, 0.8942, 0.7344], ["O", 0.433, 0.9614, 0.7274], ["O", 0.0719, 0.2747, 0.7925], ["O", 0.8455, 0.69, 0.6272], ["O", 0.3169, 0.8309, 0.6758], ["O", 0.0821, 0.3842, 0.741], ["O", 0.5616, 0.3471, 0.8399], ["Ca", 0.8756, 0.372, 0.7176], ["Ti", 0.7429, 0.5247, 0.7659], ["O", 0.0027, 0.5042, 0.9624], ["O", 0.3549, 0.1914, 0.627], ["O", 0.6891, 0.0488, 0.9089], ["Ti", 0.7326, 0.4065, 0.8311], ["O", 0.1529, 0.8006, 0.8537], ["Ti", 0.9868, 0.6362, 0.9408], ["Ca", 0.1354, 0.1511, 0.8211], ["Ca", 0.3001, 0.0082, 0.8712], ["O", 0.2199, 0.5177, 0.6848], ["O", 0.6677, 0.8366, 0.9597], ["O", 0.0567, 0.8796, 0.6728], ["Ca", 0.0043, 0.1523, 0.6518], ["O", 0.0086, 0.981, 0.9628], ["Ti", 0.8412, 0.0559, 0.7126], ["O", 0.8361, 0.5042, 0.9185], ["O", 0.811, 0.688, 0.7823], ["O", 0.5184, 0.5226, 0.6289], ["Ca", 0.0176, 0.7525, 0.8163], ["Ca", 0.1196, 0.6284, 0.6599], ["O", 0.8814, 0.4455, 0.6734], ["Ca", 0.5587, 0.6711, 0.7295], ["Ti", 0.3272, 0.7524, 0.7825], ["Ca", 0.9711, 0.6493, 0.8806], ["O", 0.7198, 0.9403, 0.7945], ["O", 0.7801, 0.2687, 0.8438], ["Ca", 0.2782, 0.6954, 0.8587], ["O", 0.3009, 0.3642, 0.7325], ["Ca", 0.4794, 0.3916, 0.8807], ["O", 0.637, 0.3117, 0.9617], ["O", 0.9847, 0.9298, 0.8146], ["Ca", 0.6867, 0.7034, 0.6545], ["Ti", 0.1526, 0.2249, 0.8863], ["O", 0.7122, 0.1211, 0.7199], ["Ca", 0.5126, 0.6587, 0.9345], ["Ti", 0.6644, 0.4858, 0.9369], ["Ti", 0.4696, 0.3635, 0.724], ["Ti", 0.9506, 0.3212, 0.8629], ["Ca", 0.7571, 0.8097, 0.8255], ["O", 0.8293, 0.5881, 0.8422], ["O", 0.0057, 0.9924, 0.6232], ["O", 0.3769, 0.1626, 0.7181], ["Ti", 0.1413, 0.2596, 0.7594], ["O", 0.2656, 0.1922, 0.8638], ["O", 0.689, 0.3561, 0.6238], ["O", 0.5328, 0.4976, 0.9612], ["O", 0.0964, 0.8906, 0.7437], ["Ti", 0.3602, 0.7868, 0.7086], ["O", 0.4982, 0.7613, 0.6934], ["Ca", 0.3372, 0.0092, 0.6489], ["O", 0.1329, 0.305, 0.6223], ["O", 0.3169, 0.1667, 0.963], ["Ti", 0.547, 0.1444, 0.7116], ["O", 0.4715, 0.9652, 0.8609], ["O", 0.9608, 0.2471, 0.6938], ["O", 0.6773, 0.8975, 0.8568], ["O", 0.9917, 0.5094, 0.6219], ["O", 0.4366, 0.7581, 0.8995], ["O", 0.8238, 0.6271, 0.9615], ["O", 0.8371, 0.2025, 0.6279], ["O", 0.5315, 0.4754, 0.6943], ["Ti", 0.0616, 0.7143, 0.7432], ["Ti", 0.1147, 0.9604, 0.9354], ["Ca", 0.5294, 0.3451, 0.6526], ["O", 0.0118, 0.1087, 0.7355], ["Ca", 0.3013, 0.4405, 0.6475], ["O", 0.1214, 0.6471, 0.9147], ["O", 0.303, 0.643, 0.8111], ["O", 0.1621, 0.6863, 0.7184], ["O", 0.1972, 0.2515, 0.6816], ["O", 0.0789, 0.0858, 0.9122], ["Ca", 0.145, 0.4667, 0.9309], ["Ca", 0.1435, 0.0492, 0.7059], ["Ca", 0.0658, 0.4651, 0.7996], ["O", 0.2821, 0.6182, 0.6247], ["O", 0.4121, 0.7312, 0.7511], ["O", 0.1583, 0.8268, 0.6239], ["O", 0.5539, 0.1571, 0.6747], ["O", 0.8188, 0.976, 0.6795], ["O", 0.3225, 0.6373, 0.9595], ["Ca", 0.7772, 0.2685, 0.9298], ["O", 0.8814, 0.5698, 0.7387], ["O", 0.4812, 0.024, 0.9605], ["Ti", 0.5771, 0.921, 0.8839], ["O", 0.1308, 0.6947, 0.7782], ["Ti", 0.4477, 0.1572, 0.9427], ["Ti", 0.0125, 0.8453, 0.6372], ["Ti", 0.1512, 0.3604, 0.7045], ["O", 0.2276, 0.1696, 0.7756], ["O", 0.9654, 0.3308, 0.8998], ["O", 0.0005, 0.8068, 0.9169], ["O", 0.2714, 0.3928, 0.9006]]}, "structure_after_r2scan": {"lattice_angstrom": [[9.567, 5.524, 0.0], [-9.567, 5.524, 0.0], [0.0, 0.0, 47.807]], "sites_fractional": [["Ga", 0.0028, 0.5021, 0.5828], ["Ga", 0.1709, 0.8317, 0.5843], ["Ga", 0.0028, 0.0005, 0.5835], ["Ga", 0.1639, 0.3291, 0.586], ["Ga", 0.3274, 0.6568, 0.5884], ["Ga", 0.3354, 0.1706, 0.5885], ["Ga", 0.5039, 0.5029, 0.5893], ["Ga", 0.6652, 0.8337, 0.5896], ["Ga", 0.5005, 0.9951, 0.588], ["Ga", 0.6675, 0.3329, 0.5847], ["Ga", 0.8318, 0.6643, 0.5865], ["Ga", 0.8364, 0.1699, 0.5869], ["N", 0.1705, 0.6666, 0.5721], ["N", 0.337, 0.0025, 0.5741], ["N", 0.1699, 0.1653, 0.5723], ["N", 0.3351, 0.4963, 0.574], ["N", 0.4966, 0.8268, 0.5744], ["N", 0.5025, 0.3368, 0.5738], ["N", 0.6683, 0.6697, 0.5745], ["N", 0.8324, 0.0006, 0.5744], ["N", 0.6664, 0.1635, 0.5738], ["N", 0.8333, 0.5013, 0.5722], ["N", 0.0006, 0.8296, 0.5727], ["N", 0.999, 0.3327, 0.572], ["Ga", 0.1685, 0.6671, 0.5317], ["Ga", 0.3348, 0.0016, 0.533], ["Ga", 0.1683, 0.1672, 0.5322], ["Ga", 0.3343, 0.4999, 0.5333], ["Ga", 0.4994, 0.832, 0.5335], ["Ga", 0.4996, 0.3343, 0.533], ["Ga", 0.6662, 0.6671, 0.5334], ["Ga", 0.8319, 0.9997, 0.533], ["Ga", 0.6664, 0.1656, 0.5328], ["Ga", 0.833, 0.5007, 0.5318], ["Ga", 0.9997, 0.8321, 0.5321], ["Ga", 0.9999, 0.3324, 0.5319], ["N", 0.0, 0.5, 0.5192], ["N", 0.1667, 0.8333, 0.5192], ["N", 0.0, 0.0, 0.5192], ["N", 0.1667, 0.3333, 0.5192], ["N", 0.3333, 0.6667, 0.5192], ["N", 0.3333, 0.1667, 0.5192], ["N", 0.5, 0.5, 0.5192], ["N", 0.6667, 0.8333, 0.5192], ["N", 0.5, 0.0, 0.5192], ["N", 0.6667, 0.3333, 0.5192], ["N", 0.8333, 0.6667, 0.5192], ["N", 0.8333, 0.1667, 0.5192], ["Ga", 0.0, 0.5, 0.4782], ["Ga", 0.1667, 0.8333, 0.4782], ["Ga", 0.0, 0.0, 0.4782], ["Ga", 0.1667, 0.3333, 0.4782], ["Ga", 0.3333, 0.6667, 0.4782], ["Ga", 0.3333, 0.1667, 0.4782], ["Ga", 0.5, 0.5, 0.4782], ["Ga", 0.6667, 0.8333, 0.4782], ["Ga", 0.5, 0.0, 0.4782], ["Ga", 0.6667, 0.3333, 0.4782], ["Ga", 0.8333, 0.6667, 0.4782], ["Ga", 0.8333, 0.1667, 0.4782], ["N", 0.1667, 0.6667, 0.4648], ["N", 0.3333, 1.0, 0.4648], ["N", 0.1667, 0.1667, 0.4648], ["N", 0.3333, 0.5, 0.4648], ["N", 0.5, 0.8333, 0.4648], ["N", 0.5, 0.3333, 0.4648], ["N", 0.6667, 0.6667, 0.4648], ["N", 0.8333, 1.0, 0.4648], ["N", 0.6667, 0.1667, 0.4648], ["N", 0.8333, 0.5, 0.4648], ["N", 0.0, 0.8333, 0.4648], ["N", 1.0, 0.3333, 0.4648], ["Ga", 0.1667, 0.6667, 0.4239], ["Ga", 0.3333, 1.0, 0.4239], ["Ga", 0.1667, 0.1667, 0.4239], ["Ga", 0.3333, 0.5, 0.4239], ["Ga", 0.5, 0.8333, 0.4239], ["Ga", 0.5, 0.3333, 0.4239], ["Ga", 0.6667, 0.6667, 0.4239], ["Ga", 0.8333, 1.0, 0.4239], ["Ga", 0.6667, 0.1667, 0.4239], ["Ga", 0.8333, 0.5, 0.4239], ["Ga", 0.0, 0.8333, 0.4239], ["Ga", 1.0, 0.3333, 0.4239], ["N", 0.0, 0.5, 0.4105], ["N", 0.1667, 0.8333, 0.4105], ["N", 0.0, 0.0, 0.4105], ["N", 0.1667, 0.3333, 0.4105], ["N", 0.3333, 0.6667, 0.4105], ["N", 0.3333, 0.1667, 0.4105], ["N", 0.5, 0.5, 0.4105], ["N", 0.6667, 0.8333, 0.4105], ["N", 0.5, 0.0, 0.4105], ["N", 0.6667, 0.3333, 0.4105], ["N", 0.8333, 0.6667, 0.4105], ["N", 0.8333, 0.1667, 0.4105], ["Ga", 0.0, 0.5, 0.3696], ["Ga", 0.1667, 0.8333, 0.3696], ["Ga", 0.0, 0.0, 0.3696], ["Ga", 0.1667, 0.3333, 0.3696], ["Ga", 0.3333, 0.6667, 0.3696], ["Ga", 0.3333, 0.1667, 0.3696], ["Ga", 0.5, 0.5, 0.3696], ["Ga", 0.6667, 0.8333, 0.3696], ["Ga", 0.5, 0.0, 0.3696], ["Ga", 0.6667, 0.3333, 0.3696], ["Ga", 0.8333, 0.6667, 0.3696], ["Ga", 0.8333, 0.1667, 0.3696], ["N", 0.1667, 0.6667, 0.3562], ["N", 0.3333, 1.0, 0.3562], ["N", 0.1667, 0.1667, 0.3562], ["N", 0.3333, 0.5, 0.3562], ["N", 0.5, 0.8333, 0.3562], ["N", 0.5, 0.3333, 0.3562], ["N", 0.6667, 0.6667, 0.3562], ["N", 0.8333, 1.0, 0.3562], ["N", 0.6667, 0.1667, 0.3562], ["N", 0.8333, 0.5, 0.3562], ["N", 0.0, 0.8333, 0.3562], ["N", 1.0, 0.3333, 0.3562], ["H", 0.3333, 1.0, 0.3349], ["H", 0.1667, 0.1667, 0.3349], ["H", 0.3333, 0.5, 0.3349], ["H", 0.5, 0.8333, 0.3349], ["H", 0.6667, 0.6667, 0.3349], ["H", 0.6667, 0.1667, 0.3349], ["H", 0.8333, 0.5, 0.3349], ["H", 0.0, 0.8333, 0.3349], ["H", 1.0, 0.3333, 0.3349], ["Ga", 0.9987, 0.503, 0.0006], ["Ga", 0.1618, 0.8338, 0.0005], ["Ga", 0.9962, 0.9973, 0.0009], ["Ga", 0.1655, 0.3334, 0.0076], ["Ga", 0.3324, 0.6666, 0.9984], ["Ga", 0.3308, 0.168, 0.002], ["Ga", 0.5052, 0.4999, 0.9991], ["Ga", 0.6672, 0.8372, 0.9977], ["Ga", 0.4996, 0.0051, 0.9994], ["Ga", 0.6643, 0.3321, 0.9999], ["Ga", 0.8286, 0.6649, 0.9996], ["Ga", 0.8386, 0.1702, 0.9989], ["N", 0.1674, 0.6686, 0.0133], ["N", 0.3295, 0.9999, 0.0139], ["N", 0.1631, 0.1654, 0.0146], ["N", 0.3365, 0.5006, 0.0127], ["N", 0.4979, 0.8356, 0.0121], ["N", 0.499, 0.3331, 0.0142], ["N", 0.6657, 0.6697, 0.0132], ["N", 0.8331, 0.0021, 0.0135], ["N", 0.6695, 0.1677, 0.0129], ["N", 0.8305, 0.4984, 0.0137], ["N", 0.995, 0.8305, 0.014], ["N", 0.0018, 0.3391, 0.0146], ["Ga", 0.1672, 0.6672, 0.0539], ["Ga", 0.3331, 0.9993, 0.0543], ["Ga", 0.166, 0.1647, 0.0555], ["Ga", 0.3363, 0.5025, 0.0545], ["Ga", 0.5004, 0.8342, 0.0532], ["Ga", 0.5007, 0.3341, 0.0544], ["Ga", 0.6673, 0.668, 0.0537], ["Ga", 0.8324, 0.9997, 0.0538], ["Ga", 0.6669, 0.1667, 0.0537], ["Ga", 0.8325, 0.4999, 0.0541], ["Ga", 0.999, 0.8322, 0.0544], ["Ga", 0.998, 0.3339, 0.0553], ["N", 0.0, 0.5, 0.0677], ["N", 0.1667, 0.8333, 0.0677], ["N", 0.0, 0.0, 0.0677], ["N", 0.1667, 0.3333, 0.0677], ["N", 0.3333, 0.6667, 0.0677], ["N", 0.3333, 0.1667, 0.0677], ["N", 0.5, 0.5, 0.0677], ["N", 0.6667, 0.8333, 0.0677], ["N", 0.5, 0.0, 0.0677], ["N", 0.6667, 0.3333, 0.0677], ["N", 0.8333, 0.6667, 0.0677], ["N", 0.8333, 0.1667, 0.0677], ["Ga", 0.0, 0.5, 0.1087], ["Ga", 0.1667, 0.8333, 0.1087], ["Ga", 0.0, 0.0, 0.1087], ["Ga", 0.1667, 0.3333, 0.1087], ["Ga", 0.3333, 0.6667, 0.1087], ["Ga", 0.3333, 0.1667, 0.1087], ["Ga", 0.5, 0.5, 0.1087], ["Ga", 0.6667, 0.8333, 0.1087], ["Ga", 0.5, 0.0, 0.1087], ["Ga", 0.6667, 0.3333, 0.1087], ["Ga", 0.8333, 0.6667, 0.1087], ["Ga", 0.8333, 0.1667, 0.1087], ["N", 0.1667, 0.6667, 0.122], ["N", 0.3333, 1.0, 0.122], ["N", 0.1667, 0.1667, 0.122], ["N", 0.3333, 0.5, 0.122], ["N", 0.5, 0.8333, 0.122], ["N", 0.5, 0.3333, 0.122], ["N", 0.6667, 0.6667, 0.122], ["N", 0.8333, 1.0, 0.122], ["N", 0.6667, 0.1667, 0.122], ["N", 0.8333, 0.5, 0.122], ["N", 0.0, 0.8333, 0.122], ["N", 1.0, 0.3333, 0.122], ["Ga", 0.1667, 0.6667, 0.163], ["Ga", 0.3333, 1.0, 0.163], ["Ga", 0.1667, 0.1667, 0.163], ["Ga", 0.3333, 0.5, 0.163], ["Ga", 0.5, 0.8333, 0.163], ["Ga", 0.5, 0.3333, 0.163], ["Ga", 0.6667, 0.6667, 0.163], ["Ga", 0.8333, 1.0, 0.163], ["Ga", 0.6667, 0.1667, 0.163], ["Ga", 0.8333, 0.5, 0.163], ["Ga", 0.0, 0.8333, 0.163], ["Ga", 1.0, 0.3333, 0.163], ["N", 0.0, 0.5, 0.1764], ["N", 0.1667, 0.8333, 0.1764], ["N", 0.0, 0.0, 0.1764], ["N", 0.1667, 0.3333, 0.1764], ["N", 0.3333, 0.6667, 0.1764], ["N", 0.3333, 0.1667, 0.1764], ["N", 0.5, 0.5, 0.1764], ["N", 0.6667, 0.8333, 0.1764], ["N", 0.5, 0.0, 0.1764], ["N", 0.6667, 0.3333, 0.1764], ["N", 0.8333, 0.6667, 0.1764], ["N", 0.8333, 0.1667, 0.1764], ["Ga", 0.0, 0.5, 0.2173], ["Ga", 0.1667, 0.8333, 0.2173], ["Ga", 0.0, 0.0, 0.2173], ["Ga", 0.1667, 0.3333, 0.2173], ["Ga", 0.3333, 0.6667, 0.2173], ["Ga", 0.3333, 0.1667, 0.2173], ["Ga", 0.5, 0.5, 0.2173], ["Ga", 0.6667, 0.8333, 0.2173], ["Ga", 0.5, 0.0, 0.2173], ["Ga", 0.6667, 0.3333, 0.2173], ["Ga", 0.8333, 0.6667, 0.2173], ["Ga", 0.8333, 0.1667, 0.2173], ["N", 0.1667, 0.6667, 0.2307], ["N", 0.3333, 1.0, 0.2307], ["N", 0.1667, 0.1667, 0.2307], ["N", 0.3333, 0.5, 0.2307], ["N", 0.5, 0.8333, 0.2307], ["N", 0.5, 0.3333, 0.2307], ["N", 0.6667, 0.6667, 0.2307], ["N", 0.8333, 1.0, 0.2307], ["N", 0.6667, 0.1667, 0.2307], ["N", 0.8333, 0.5, 0.2307], ["N", 0.0, 0.8333, 0.2307], ["N", 1.0, 0.3333, 0.2307], ["H", 0.3333, 1.0, 0.252], ["H", 0.1667, 0.1667, 0.252], ["H", 0.3333, 0.5, 0.252], ["H", 0.5, 0.8333, 0.252], ["H", 0.6667, 0.6667, 0.252], ["H", 0.6667, 0.1667, 0.252], ["H", 0.8333, 0.5, 0.252], ["H", 0.0, 0.8333, 0.252], ["H", 1.0, 0.3333, 0.252], ["O", 0.6584, 0.8404, 0.6282], ["Ti", 0.8551, 0.3664, 0.6387], ["O", 0.63, 0.585, 0.9092], ["O", 0.6612, 0.3336, 0.7272], ["O", 0.8872, 0.2026, 0.9626], ["O", 0.3023, 0.0246, 0.9205], ["Ca", 0.684, 0.0454, 0.6553], ["O", 0.0553, 0.2953, 0.8476], ["O", 0.5296, 0.3096, 0.9159], ["O", 0.1377, 0.8257, 0.9619], ["Ca", 0.3331, 0.0636, 0.7635], ["O", 0.4382, 0.984, 0.7947], ["Ca", 0.6327, 0.9914, 0.7627], ["O", 0.6211, 0.5297, 0.7484], ["O", 0.0551, 0.5368, 0.8581], ["Ca", 0.96, 0.9445, 0.7648], ["Ca", 0.4528, 0.779, 0.6496], ["O", 0.4986, 0.9769, 0.6263], ["Ca", 0.8471, 0.0236, 0.9362], ["Ca", 0.6223, 0.0817, 0.8306], ["Ca", 0.3284, 0.8361, 0.938], ["O", 0.7339, 0.4131, 0.7927], ["O", 0.7497, 0.8963, 0.7402], ["O", 0.4447, 0.9781, 0.7311], ["O", 0.2231, 0.3904, 0.7939], ["O", 0.8457, 0.6811, 0.6264], ["O", 0.304, 0.8288, 0.6781], ["O", 0.0756, 0.3386, 0.7401], ["O", 0.5488, 0.356, 0.8429], ["Ca", 0.8908, 0.3598, 0.716], ["Ti", 0.7751, 0.527, 0.7627], ["O", 0.999, 0.5123, 0.9619], ["O", 0.3563, 0.185, 0.6263], ["O", 0.6877, 0.0821, 0.9143], ["Ti", 0.7205, 0.4296, 0.8321], ["O", 0.1434, 0.8391, 0.8576], ["Ti", 0.9865, 0.6518, 0.941], ["Ca", 0.1406, 0.1796, 0.8204], ["Ca", 0.2924, 0.0478, 0.8736], ["O", 0.1888, 0.4744, 0.6841], ["O", 0.6741, 0.8499, 0.9602], ["O", 0.0477, 0.8691, 0.672], ["Ca", 0.0075, 0.1345, 0.6503], ["O", 0.0111, 0.9976, 0.963], ["Ti", 0.8358, 0.0285, 0.7117], ["O", 0.8382, 0.5152, 0.9179], ["O", 0.8938, 0.7023, 0.7747], ["O", 0.5201, 0.5155, 0.6282], ["Ca", 0.0204, 0.7768, 0.8187], ["Ca", 0.1256, 0.6153, 0.659], ["O", 0.8894, 0.4384, 0.6725], ["Ca", 0.5481, 0.6815, 0.7372], ["Ti", 0.3566, 0.7944, 0.794], ["Ca", 0.9545, 0.6738, 0.8813], ["O", 0.7316, 0.0152, 0.8018], ["O", 0.7829, 0.3103, 0.8478], ["Ca", 0.2734, 0.7443, 0.87], ["O", 0.3508, 0.4023, 0.7339], ["Ca", 0.4677, 0.4097, 0.8818], ["O", 0.6398, 0.3198, 0.9615], ["O", 0.9847, 0.9542, 0.8129], ["Ca", 0.6925, 0.6977, 0.6552], ["Ti", 0.1386, 0.2566, 0.8884], ["O", 0.7179, 0.1189, 0.7194], ["Ca", 0.5172, 0.6741, 0.9352], ["Ti", 0.6607, 0.4938, 0.9364], ["Ti", 0.51, 0.3876, 0.7216], ["Ti", 0.9521, 0.355, 0.8656], ["Ca", 0.7707, 0.8832, 0.8281], ["O", 0.8203, 0.6124, 0.8414], ["O", 0.0096, 0.9817, 0.6218], ["O", 0.4026, 0.1851, 0.7203], ["Ti", 0.2067, 0.318, 0.7605], ["O", 0.2458, 0.2224, 0.8635], ["O", 0.6965, 0.3478, 0.6233], ["O", 0.5327, 0.5063, 0.9612], ["O", 0.13, 0.8888, 0.7447], ["Ti", 0.3601, 0.8065, 0.7118], ["O", 0.4809, 0.7554, 0.6994], ["Ca", 0.3426, 0.0051, 0.6479], ["O", 0.1361, 0.3005, 0.6227], ["O", 0.3188, 0.1775, 0.9636], ["Ti", 0.5638, 0.1528, 0.7124], ["O", 0.4655, 0.9987, 0.8674], ["O", 0.9472, 0.2184, 0.689], ["O", 0.6955, 0.96, 0.862], ["O", 0.9976, 0.5057, 0.6212], ["O", 0.4486, 0.7881, 0.9032], ["O", 0.824, 0.6351, 0.9615], ["O", 0.8428, 0.1941, 0.627], ["O", 0.5506, 0.4757, 0.6893], ["Ti", 0.0808, 0.7096, 0.7524], ["Ti", 0.1163, 0.9776, 0.9358], ["Ca", 0.5356, 0.3393, 0.6509], ["O", 0.0144, 0.0788, 0.7237], ["Ca", 0.3052, 0.4317, 0.6483], ["O", 0.1251, 0.6651, 0.9149], ["O", 0.3474, 0.7096, 0.8263], ["O", 0.1991, 0.6836, 0.7301], ["O", 0.2053, 0.2319, 0.6801], ["O", 0.0846, 0.1039, 0.9113], ["Ca", 0.1514, 0.486, 0.9326], ["Ca", 0.1674, 0.034, 0.7047], ["Ca", 0.1483, 0.5055, 0.8176], ["O", 0.2942, 0.6211, 0.6264], ["O", 0.4493, 0.7613, 0.7672], ["O", 0.1636, 0.8211, 0.6238], ["O", 0.5547, 0.1496, 0.6753], ["O", 0.7892, 0.9347, 0.6796], ["O", 0.3251, 0.6485, 0.9603], ["Ca", 0.7984, 0.2948, 0.9338], ["O", 0.9243, 0.5458, 0.7405], ["O", 0.479, 0.0339, 0.9619], ["Ti", 0.5807, 0.9595, 0.8885], ["O", 0.1566, 0.7063, 0.7877], ["Ti", 0.4506, 0.1695, 0.9433], ["Ti", 0.0137, 0.8343, 0.6364], ["Ti", 0.13, 0.3135, 0.7022], ["O", 0.1911, 0.1526, 0.7724], ["O", 0.9881, 0.3114, 0.9007], ["O", 0.9961, 0.8217, 0.9184], ["O", 0.2741, 0.4109, 0.9037]]}, "definitions": "The barrier for holes is the channel's valence edge less the insulator's, and that for electrons is the insulator's conduction edge less the channel's. By our own rule, the glass's valence edge passes over one filled level for every 20 anions, which in oxides usually puts it 0.2 to 0.7 eV under the highest, and with nitrogen can put it further. Its conduction edge passes over up to as many empty levels that are spread over fewer than ten atoms.", "run_times": ["r²SCAN and HSE06 on the channel's crystal (4 atoms): 11 s on 16 vCPUs (Intel Xeon).", "melt, quench and vibrations of the glass with PET-MAD, 6 runs (108 atoms): 1,828 to 1,943 s each on 4 vCPUs (AMD EPYC).", "r²SCAN relaxation of the glass in the DFT code, 6 runs (108 atoms): 170 to 753 s each on 16 vCPUs (AMD EPYC, Intel Xeon).", "levels of the glass in the DFT code, once with HSE06 and twice with dielectric-dependent PBE0, 6 runs (108 atoms): 351 to 775 s each on 16 vCPUs (AMD EPYC, Intel Xeon).", "melt and quench of the insulator on the channel with PET-MAD, 10 runs (290 atoms): 640 to 1,522 s each on 16 vCPUs (AMD EPYC, Intel Xeon).", "r²SCAN relaxation of the stack in the DFT code, 10 runs (380 atoms): 439 to 1,402 s each on 16 vCPUs (Intel Xeon)."]}